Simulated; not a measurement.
{"formula": "SrMg6Ga4", "space_group": "P-6m2", "property": "electric field gradients and quadrupole couplings", "method": {"name": "r²SCAN", "program": "dft", "known_error": "In our tests on 74 crystals, 83 quadrupole couplings of various elements lay typically 10% from the measured ones, and within 25% four times in five, though small ones can be far off."}, "notes": ["The gradients are for atoms at rest. Vzz is the tensor's principal value of largest size. A coupling is the size of eQVzz/h, for the isotope's tabulated quadrupole moment Q (Stone, IAEA, INDC(NDS)-0833, 2021). A site's number counts its element's sites in the structure's order."], "caution": "Some of these results are doubtful; see the notes after them.", "values": {"sites": {"Sr": {"Vzz_1e21_V_per_m2": -1.14, "asymmetry": 0.0, "isotope": "87Sr", "quadrupole_coupling_size_MHz": 8.43, "highest_NQR_line_MHz": 1.4}, "Mg1": {"Vzz_1e21_V_per_m2": 0.37, "asymmetry": 0.23, "isotope": "25Mg", "quadrupole_coupling_size_MHz": 1.8, "highest_NQR_line_MHz": 0.535}, "Mg2": {"Vzz_1e21_V_per_m2": 0.19, "asymmetry": 0.78, "isotope": "25Mg", "quadrupole_coupling_size_MHz": 0.902, "highest_NQR_line_MHz": 0.247}, "Ga1": {"Vzz_1e21_V_per_m2": -1.75, "asymmetry": 0.0, "Vzz_axis": "along c", "isotope": "69Ga", "quadrupole_coupling_size_MHz": 7.26, "highest_NQR_line_MHz": 3.63}, "Ga2": {"Vzz_1e21_V_per_m2": 4.51, "asymmetry": 0.17, "Vzz_axis": "at right angles to c", "isotope": "69Ga", "quadrupole_coupling_size_MHz": 18.7, "highest_NQR_line_MHz": 9.38}}}, "structure": {"cell": {"a": 7.884, "c": 4.44}, "sites": [["Sr", "1a", 0, 0, 0], ["Mg", "3j", 0.5326, 0.4674, 0], ["Mg", "3k", 0.2056, 0.7944, 0.5], ["Ga", "1c", "1/3", "2/3", 0], ["Ga", "3k", 0.7931, 0.2069, 0.5]], "relaxed_in": "r²SCAN", "starting_structure": "a calculated one from the Alexandria database"}, "ground_state": {"method": "r²SCAN", "program": "dft", "energy_above_hull_meV_per_atom": 21, "magnetic_order": "none"}, "notes_on_the_results": {"notes": ["At Ga2, a coarser mesh of k-points changes the gradient by 7%.", "By Löwdin's projections, Ga1's p orbital along the axis of Vzz holds 1.37 electrons, and the two across it 1.30 each on average; Ga2's p orbital along the axis of Vzz holds 0.85 electrons, and the two across it 1.12 each on average. These counts move charge from anions to cations, so they compare only between sites with like neighbours, and to about 0.03 electron. In our tests such counts followed large changes of a gradient, but not always those of about 10%.", "At Sr, Mg1 and Mg2, a coarser mesh of k-points may change the gradient by up to a quarter, or by 0.04 × 10²¹ V/m² where it is small."]}, "run_times": {"this_property": ["r²SCAN single point with electric field gradients, 2 runs (11 atoms): 28 s (539 k-points) and 45 s (896 k-points) on 4 vCPUs (AMD EPYC).", "r²SCAN single point (11 atoms, 539 k-points): 34 s on 4 vCPUs (AMD EPYC).", "Together these used 7.1 vCPU-minutes."]}}